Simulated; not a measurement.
{"formula": "Rb2NaZrOF5", "space_group": "I4mm", "property": "refractive index and optical absorption", "method": {"name": "r²SCAN by independent particles, moved to HSE06's gap, without excitons, local fields, phonons or spin–orbit coupling", "program": "dft", "known_error": "In our tests on 54 crystals with direct gaps over 1.2 eV, it missed the refractive index measured below the gap by 3% on average, while Abbe numbers were about a quarter too high, and absorption near the edge was often only half the measured."}, "notes": ["The onsets share the error of HSE06's gap. In our tests on 19 crystals other than halides to which it gave over 6 eV, HSE06 missed the measured gap, mostly an edge of absorption, by 0.65 eV on average, and was usually too narrow.", "The remaining notes are on the crystal's structure and ground state.", "The gap of a halide in r²SCAN is typically 25 to 35% too narrow, by our tests."], "values": {"refractive_index_at_long_wavelengths": 1.52, "electronic_permittivity": 2.31, "refractive_index_at_589_nm": 1.53, "refractive_index_at_589_nm_by_polarisation": {"across c": 1.5, "along c": 1.59}, "birefringence_at_long_wavelengths": 0.088, "birefringence_at_589_nm": 0.094, "abbe_number": 70, "onset_of_direct_absorption_at_1_per_μm_eV": 6.99, "onset_above_band_gap_eV": 0.06, "onset_of_direct_absorption_at_10_per_μm_eV": 7.82, "direct_absorption_at_589_nm_per_μm": 0, "efficiency_of_an_ideal_solar_cell_0.5_μm_thick_by_direct_absorption_percent": 0.0}, "structure": {"cell": {"a": 6.135, "c": 8.763}, "sites": [["Rb", "4b", 0, 0.5, 0], ["Na", "2a", 0, 0, 0.2393], ["Zr", "2a", 0, 0, 0.7622], ["O", "2a", 0, 0, 0.9738], ["F", "2a", 0, 0, 0.5087], ["F", "8c", 0.2372, 0.2372, 0.7382]], "relaxed_in": "r²SCAN", "starting_structure": "a calculated one from the Alexandria database"}, "ground_state": {"method": "r²SCAN", "program": "dft", "energy_above_hull_meV_per_atom": 11, "magnetic_order": "none"}, "notes_on_the_results": {"notes": ["Every transition is moved up by 1.24 eV, which makes the least direct gap 6.93 eV, as in HSE06. That is also its band gap.", "The transition across r²SCAN's least direct gap, at Γ, is weak: its Kane energy 2|p|²/m is 0.10 eV, as a mean over polarisations (0.15 across c and 0.00 along c). That is summed over the 2 transitions within about 0.03 eV of the lowest. The first transition at that point whose mean Kane energy is 1 eV or more lies 0.88 eV higher.", "Some polarisation reaches 1 per μm at 6.96 eV, and at 7.62 eV all of them do, a spread of 0.66 eV. By axis, it is first reached at 6.96 eV across c and 7.62 eV along c. In between, the strongest absorption falls back to 1.3 per μm, at 7.26 eV.", "Up to 14 eV, the mean ε₂, smoothed by 0.1 eV, has peaks of 3.6 at 8.1 eV, 2.6 at 9.8 eV, 2.2 at 10.8 eV and 2.5 at 13.1 eV."]}, "run_times": {"this_property": ["HSE06 single point with band energies (10 atoms, 3×3×3 k-mesh, bands at 4 k-points): 10 s on 16 vCPUs (Intel Xeon).", "r²SCAN single point with independent-particle optics (10 atoms, 5×5×5 k-mesh, 82 bands, k·p interpolation between the k-points): 22 s on 4 vCPUs (Intel Xeon).", "r²SCAN single point with independent-particle optics (10 atoms, 5×5×5 k-mesh, 1 k-point for the optics, 28 empty bands): 10 s on 4 vCPUs (Intel Xeon).", "Together these used 4.8 vCPU-minutes."]}}